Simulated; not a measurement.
{"formula": "Zr4RhIr", "space_group": "I422", "property": "surface energy and work function", "of": {"face": "(1 1 0)", "terminations": ["2 Zr, with Zr at 1.57 Å beneath it as cut", "Zr, with RhIr at 0.72 Å beneath it as cut"]}, "method": {"name": "r²SCAN on a slab", "program": "dft", "known_error": "In our r²SCAN tests, work functions were 0.2 eV too low on average and up to 0.7 (37 faces of 16 crystals), and five elements' mean surface energies within 21% of measurement; compounds' are untested."}, "notes": ["The surface stress is rough: in our test on one face of a metal, it went from 0.8 to 1.9 N/m with the mesh and the thickness.", "The cut breaks 34.2 Zr–Zr (3.15 to 3.63 Å), 7.6 Zr–Ir (2.80 Å) and 7.6 Zr–Rh (2.80 Å) bonds per nm², for the two new faces together.", "The slab's two sides differ, so its energy and stress are their means, and any pair of numbers is in the order of the terminations.", "The slab is bare and stoichiometric. A learned potential (PET-OMat) chose its cut and starting positions, from which r²SCAN relaxed it, with its middle held. A reconstruction may have been missed, and no other thickness was tried.", "The values leave out spin–orbit coupling."], "structure": {"cell": {"a": 6.491, "c": 5.742}, "sites": [["Zr", "8j", 0.1714, 0.6714, 0.25], ["Rh", "2a", 0, 0, 0], ["Ir", "2b", 0, 0, 0.5]], "relaxed_in": "r²SCAN", "starting_structure": "a calculated one from the Alexandria database", "slab": {"atoms": 18, "thickness_A": 13.8, "surface_cell": {"a": 5.41, "b": 5.41, "gamma": 115.9}}}, "values": {"mean_surface_energy_J_per_m2": 1.88, "work_function_eV": [3.42, 3.47], "mean_tensile_surface_stress_averaged_over_directions_N_per_m": 1.2, "outer_atoms_move_out_from_slab_middle_A": [{"Zr": -0.24}, {"Zr": -0.09}]}, "ground_state": {"method": "r²SCAN", "program": "dft", "energy_above_hull_meV_per_atom": 18, "magnetic_order": "none"}, "notes_on_the_results": {"notes": ["Another cut of this face gives 1.87 J/m², as the mean of its two sides.", "Another cut of this face gives 1.9 J/m²."]}, "run_times": {"this_property": ["The learned potential PET-OMat, first guess at the structure, which DFT may not use (6 atoms): 12 s on 4 vCPUs (AMD EPYC).", "The learned potential PET-OMat, screening and relaxations of candidate slabs, 3 runs (at most 112 atoms): from 33 s (1 face) to 2.0 min (13 faces) on 16 vCPUs, summing to 3.2 min.", "r²SCAN relaxation in a fixed cell, 5 runs (cell with vacuum): from 26 s (18 atoms, 49 k-points, 6 steps) to 2.6 min (30 atoms, 35 k-points, 6 steps) on 16 vCPUs, summing to 8.4 min.", "r²SCAN single point, 7 runs: from 38 s (18 atoms, 100 k-points, cell with vacuum) to 2.9 min (36 atoms, 60 k-points, cell with vacuum) on 16 vCPUs, summing to 8.8 min.", "r²SCAN single point, 3 runs (6 atoms): from 49 s (1,500 k-points) to 1.8 min (1,820 k-points) on 4 vCPUs (AMD EPYC), summing to 3.5 min.", "Together these used 5.7 vCPU-hours.", "These runs were for 5 cuts of its faces together."]}}